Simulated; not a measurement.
{"formula": "Cs2Ag2ThSe4", "space_group": "C2/m", "property": "lattice thermal conductivity", "of": {"temperature_K": 300}, "method": {"name": "the phonons' Boltzmann equation with three-phonon, four-phonon and isotope scattering, and wave-like tunnelling between branches, on forces from r²SCAN+rVV10", "program": "The DFT code, phono3py 4.13 and FourPhonon 1.3, with our own scripts for the force constants", "known_error": "In our test of r²SCAN near 300 K on 7 crystals with such strongly damped phonons, it was typically a factor of 1.4 from the measured value, and mostly too low."}, "notes": ["The crystal is taken as perfectly ordered, and any mixing of its elements on one kind of site, as in a solid solution, would usually lower the conductivity, and greatly if their masses differ widely.", "The conductivity is a mean over directions, for the perfect lattice as it is at 0 K, whether or not that survives to this temperature.", "The force constants were fitted to the forces in 158 randomly displaced supercells, with Born charges found by perturbation theory with r²SCAN.", "The strongest bonds set the cubic forces' share, which says little of a loosely held atom.", "The carriers' medians are weighted by the heat that each mode carries, and that of the free path needn't be the product of the other two. These medians follow whichever modes still carry the heat, so more scattering can raise them.", "The carriers' speed along a direction is only its part that way, and the figures that name no direction are of the mean.", "Branches are counted from the lowest at each wavevector.", "The phonons' mesh has 1,050 wavevectors, and a listed mode's share of the heat is that of all its equivalent wavevectors together. The modes nearest Γ also stand for the longer waves that the mesh misses, so their shares, and those of the lowest frequencies, depend on the mesh. The four-phonon rates are sampled at random, so the lifetime and share of a mode that is scattered mostly that way can be far off.", "Tunnelling between branches is in the conductivity, and is left out of the shares of the heat and of the medians.", "An element's sites are numbered in the order in which the structure lists them.", "Wavevectors q are in the reciprocal axes of the conventional cell.", "The vibrations are calculated without spin–orbit coupling, which can shift them with such heavy atoms.", "The remaining notes are on the crystal's structure and ground state.", "r²SCAN+rVV10 puts Cu's and Ag's filled d levels too high, so such a compound's gap is typically 0.6 to 1.1 eV too narrow, and can close."], "caution": "Some of these results are doubtful; see the notes after them.", "values": {"conductivity_W_per_m_K": 1.1, "conductivity_by_axis_W_per_m_K": {"a": 1.1, "b": 1.4, "c": 0.72}, "principal_conductivities_W_per_m_K": [0.67, 1.1, 1.4], "isotopically_pure_conductivity_W_per_m_K": 1.1, "conductivity_in_100_nm_grains_W_per_m_K": 0.84, "conductivity_by_axis_within_one_100_nm_grain_W_per_m_K": {"a": 0.88, "b": 1.1, "c": 0.56}, "frequency_below_which_heat_is_carried_in_100_nm_grains_cm-1": {"50%": 34, "90%": 66}, "percent_of_heat_by_the_lowest_three_branches_in_100_nm_grains": 77, "lattice_thermal_diffusivity_mm2_per_s": 0.8, "isochoric_heat_capacity_MJ_per_m3_K": 1.33, "heat_carriers": {"median_free_path_nm": 19, "median_speed_km_per_s": 1.5, "median_lifetime_ps": 13, "percent_of_heat_capacity_that_carries_half_the_heat": 1.3}, "heat_carriers_along_the_best_direction": {"median_speed_km_per_s": 1.1, "median_lifetime_ps": 11, "percent_of_heat_capacity_that_carries_half_the_heat": 1.6}, "heat_carriers_along_the_worst_direction": {"median_speed_km_per_s": 1.0, "median_lifetime_ps": 16, "percent_of_heat_capacity_that_carries_half_the_heat": 0.4}, "frequency_below_which_heat_is_carried_cm-1": {"50%": 31, "90%": 57}, "percent_of_heat_by_frequency_cm-1": {"0 to 20": 25, "20 to 30": 21, "30 to 40": 25, "40 to 50": 15, "50 to 60": 6, "60 to 70": 2, "70 to 80": 1, "80 to 90": 1, "90 to 100": 1, "over 100": 4}, "percent_of_heat_by_branch": {"1": 23, "2": 27, "3": 32, "4": 4, "5": 2, "6": 2, "7 to 27": 11}, "modes_that_carry_the_most_heat": [{"branch": 3, "at": "q = (1/5, 0, 0)", "equivalent_wavevectors": 2, "frequency_cm-1": 15, "speed_km_per_s": 3.2, "lifetime_ps": 54, "percent_of_heat": 2.5}, {"branch": 3, "at": "q = (0, 1/15, 0)", "equivalent_wavevectors": 2, "frequency_cm-1": 17, "speed_km_per_s": 3.1, "lifetime_ps": 39, "percent_of_heat": 2.1}, {"branch": 2, "at": "q = (1/5, 1/15, 0)", "equivalent_wavevectors": 4, "frequency_cm-1": 13, "speed_km_per_s": 1.9, "lifetime_ps": 58, "percent_of_heat": 1.9}, {"branch": 3, "at": "q = (1/5, 1/15, 0)", "equivalent_wavevectors": 4, "frequency_cm-1": 21, "speed_km_per_s": 3.0, "lifetime_ps": 19, "percent_of_heat": 1.6}, {"branch": 3, "at": "q = (0, 0, 1/7)", "equivalent_wavevectors": 2, "frequency_cm-1": 17, "speed_km_per_s": 2.8, "lifetime_ps": 31, "percent_of_heat": 1.5}, {"branch": 3, "at": "q = (1/5, 1/15, −1/7)", "equivalent_wavevectors": 4, "frequency_cm-1": 23, "speed_km_per_s": 2.8, "lifetime_ps": 18, "percent_of_heat": 1.3}, {"branch": 3, "at": "q = (0, 1/15, 1/7)", "equivalent_wavevectors": 4, "frequency_cm-1": 22, "speed_km_per_s": 2.5, "lifetime_ps": 20, "percent_of_heat": 1.3}, {"branch": 3, "at": "q = (1/5, 0, −1/7)", "equivalent_wavevectors": 2, "frequency_cm-1": 19, "speed_km_per_s": 3.0, "lifetime_ps": 24, "percent_of_heat": 1.2}], "heat_capacity_weighted_anharmonic_linewidth_percent_of_frequency": 4.5, "cubic_forces_at_classical_thermal_displacements_percent_of_harmonic": 24, "four_phonon_percent_of_heat_carrying_phonons_scattering": 18, "tunnelling_percent_of_conductivity": 9}, "structure": {"cell": {"a": 15.749, "b": 4.342, "c": 8.445, "beta": 108.78}, "sites": [["Cs", "4i", 0.1367, 0, 0.5685], ["Ag", "4i", 0.3174, 0, 0.0152], ["Th", "2a", 0, 0, 0], ["Se", "4i", 0.192, 0, 0.1809], ["Se", "4i", 0.4856, 0, 0.2271]], "relaxed_in": "r²SCAN+rVV10", "starting_structure": "a calculated one from the Alexandria database"}, "ground_state": {"method": "r²SCAN+rVV10", "program": "dft", "energy_above_hull_meV_per_atom": 0, "magnetic_order": "none"}, "notes_on_the_results": {"notes": ["The direction of the lowest principal value lies along the normal to a and b.", "The conductivity would be 25% higher without four-phonon scattering, and 1% lower in the relaxation-time approximation.", "Our own correction for the longest sound waves, which phono3py's mesh samples poorly, gives 9% of the conductivity.", "The grains' walls are taken to scatter every phonon. The conductivity in grains includes 0.09 W/(m K) of tunnelling, which was calculated again with the walls' scattering added to the modes' widths. The values by axis within one grain include tunnelling.", "Tunnelling isn't calculated again for the mean values without four-phonon scattering and with one isotope of each element, but is held at 0.09 W/(m K).", "By the fitted force constants, the lowest optical mode at Γ is 45 cm⁻¹, moving the atoms mostly along b, with 78% of its kinetic energy on Cs, 12% on Ag and 10% on Se (10% on Se1); and the lowest mode of the waves that double the cell, at q = (0, 0, 1/2), is 19 cm⁻¹, moving the atoms mostly along b, with 30% of its kinetic energy on Se (18% on Se1 and 12% on Se2), 29% on Ag, 21% on Th and 20% on Cs. Under 40 cm⁻¹ the fit can be off by tens of cm⁻¹, and can hide a weak instability. A mode can be low because its atoms are heavy, so these shares needn't show which atom is held most loosely.", "At 300 K its phonons are strongly damped. Heat then also shifts their frequencies, which is left out, and can change the value by a third or more.", "A separate calculation of its harmonic spectrum, by frozen waves, found no imaginary mode at its own wavevectors."]}, "run_times": {"this_property": ["Drawing of randomly displaced supercells: 2 s on 4 vCPUs (AMD EPYC).", "r²SCAN+rVV10 single point, 110 runs: from 7 s (45 atoms, 4 k-points) to 71 s (45 atoms, 18 k-points) on 16 vCPUs, summing to 40 min.", "r²SCAN+rVV10 single point, 52 runs: from 38 s (36 atoms, 4 k-points) to 59 s (27 atoms, 2×2×2 k-mesh) on 4 vCPUs (Intel Xeon), summing to 41 min.", "r²SCAN DFPT permittivity and Born charges with their ground state (9 atoms, 60 k-points, further k-points of its own for the field's response): 62 s on 16 vCPUs (Intel Xeon).", "phono3py and FourPhonon, phonon Boltzmann transport with three-phonon scattering and randomly sampled four-phonon processes, after a fit of force constants to given forces (9 atoms, 1,050 three-phonon q-points): 4.3 min on 16 vCPUs (Intel Xeon).", "Together these used 15 vCPU-hours."]}}